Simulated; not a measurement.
{"formula": "CrRh6Zn5", "space_group": "Cmmm", "property": "Bader charges", "method": {"name": "r²SCAN, with Bader's analysis of the density", "program": "our DFT code", "known_error": "In our tests on over 100 crystals, our DFT code's and VASP's mean charges of an element differed by 0.01 e in the median, and by about 0.3 e at most, in perchlorates, where our DFT code's match a calculation with all the electrons."}, "notes": ["A Bader charge is not an oxidation state: in a salt it's usually smaller, and in an alloy it also counts how the atoms share the space.", "Our own script averages the atoms' charges, and gives any maximum of the density on a bond between two like atoms of a non-metal or metalloid to those atoms.", "Electrons between the atoms, as in an electride, count as an atom's unless the density has a maximum there.", "The remaining notes are on the crystal's structure and ground state.", "r²SCAN puts the magnetic metals Cr, Fe and Co too low in energy beside many of their compounds, so one that has been made can seem unstable, most of all where that element is among its competing phases.", "r²SCAN can give a metal moments that are too large, or that the real one lacks, and can choose the wrong order."], "structure": {"cell": {"a": 4.224, "b": 12.649, "c": 5.982}, "sites": [["Cr", "2a", 0, 0, 0], ["Rh", "4l", 0, 0.5, 0.249], ["Rh", "8n", 0, 0.1658, 0.2493], ["Zn", "2d", 0, 0, 0.5], ["Zn", "4i", 0, 0.3337, 0], ["Zn", "4j", 0, 0.3336, 0.5]], "relaxed_in": "r²SCAN", "starting_structure": "a calculated one from the Alexandria database"}, "values": {"mean_charges_e": {"Cr": 1.03, "Rh": -0.54, "Zn": 0.44}, "mean_basin_volumes_Å3": {"Cr": 9.6, "Rh": 16.3, "Zn": 10.5}}, "ground_state": {"method": "r²SCAN", "program": "our DFT code", "energy_above_hull_meV_per_atom": 2, "magnetic_order": "ferromagnetic"}, "run_times": {"this_property": ["Our DFT code, r²SCAN single point with Bader charges (12 atoms, 560 k-points, spin-polarised): 36 s on 16 vCPUs (AMD EPYC)."]}}